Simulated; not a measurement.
{"formula": "SbOF3", "space_group": "P2_12_12_1", "property": "band gap under pressure", "method": {"name": "r²SCAN, from cells of slightly less and more volume with the shape and atoms relaxed, at 0 K", "program": "dft", "known_error": "In our tests of r²SCAN on nine mostly stiff crystals without moments, the gap's dE/d ln V was on average 1.0 eV from the measured one and its dE/dP 7 meV per GPa, though a soft crystal's error per GPa can be many times that."}, "notes": ["The slopes leave out spin–orbit coupling, which can change them.", "The remaining notes are on the crystal's structure and ground state.", "The gap of a halide in r²SCAN is typically 25 to 35% too narrow, by our tests."], "caution": "The crystal's structure or ground state is in some doubt; see the notes after the results.", "values": {"gap_slope_with_pressure_meV_per_GPa": 46.6, "gap_slope_with_log_volume_eV": -2.14, "least_direct_gap_slope_with_log_volume_eV": -2.3, "hydrostatic_bulk_modulus_GPa": 45.9}, "structure": {"cell": {"a": 5.196, "b": 5.505, "c": 9.223}, "sites": [["Sb", "4a", 0.148, 0.1438, 0.1136], ["O", "4a", 0.1846, 0.658, 0.4714], ["F", "4a", 0.0412, 0.4528, 0.226], ["F", "4a", 0.0892, 0.8563, 0.7505], ["F", "4a", 0.2582, 0.1584, 0.5409]], "relaxed_in": "r²SCAN", "starting_structure": "a guess, made by putting other elements into another crystal's structure, and relaxing or resizing it with learned potentials"}, "ground_state": {"method": "r²SCAN", "program": "dft", "energy_above_hull_meV_per_atom": 4, "band_gap_eV": 3.0, "band_gap_with_spin_orbit_eV": 3.0, "magnetic_order": "none"}, "notes_on_the_results": {"notes": ["With 2% less and more volume (steps of 0.02 in ln V), and the shape and atoms relaxed, the pressure changes by +0.98 and −0.86 GPa, which is a bulk modulus of 45.9 GPa. Each 1% of volume changes a by 0.48%, b by 0.31% and c by 0.21%.", "The r²SCAN gap changes by +44 meV when squeezed and by −42 meV when stretched, so dE/d ln V is −2.14 eV and dE/dP is 46.6 meV per GPa.", "The least direct gap changes by +47 meV when squeezed and by −45 meV when stretched, so its dE/d ln V is −2.30 eV and its dE/dP is 50.2 meV per GPa.", "The remaining notes are on the crystal's structure and ground state.", "Only estimates put some other structures of this formula higher, so one may still be lower. They rest on stored DFT results in the DFT code's r²SCAN+D4, shifted by a fit to the scale of the DFT code's r²SCAN. Only the shift depends on structures that a learned potential relaxed."]}, "run_times": {"this_property": ["r²SCAN relaxation in a fixed cell, 6 runs (20 atoms, 150 k-points): from 14 s (1 step) to 38 s (7 steps) on 16 vCPUs (AMD EPYC), summing to 2.6 min.", "r²SCAN single point with band energies, 3 runs (20 atoms, 36 k-points, bands at 38 k-points): 9 to 10 s each on 16 vCPUs (AMD EPYC), summing to 28 s.", "Together these used 49 vCPU-minutes."]}}